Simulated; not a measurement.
{"formula": "MnPtGa", "space_group": "P6_3/mmc", "property": "relaxed structure and ground state", "method": {"name": "r²SCAN+D4", "program": "dft", "in_general": "The crystal is relaxed with density functional theory in a plane-wave PAW code, using r²SCAN+D4, with spin. That is r²SCAN, a meta-GGA functional, with the D4 correction for dispersion forces. DFT starts from a learned potential's guess (PET-MAD or PET-OMat) where that lies near the starting structure, and from the starting structure too where the guess goes far. A few collinear magnetic orders are tried wherever a moment survives, and the relaxation keeps the starting symmetry unless such an order lowers it. All this is at 0 K, for perfectly ordered crystals, without zero-point energy, spin–orbit coupling or a Hubbard U. D4 adds an attraction between pairs of atoms, whose strength goes by their elements, their numbers of neighbours and their estimated charges, and a term for triples. For many elements the pairs' strength can change abruptly with the number of neighbours, which put steps of up to 40 meV per atom in the energies of their measured crystals as we scaled the cells. Such steps turned up with Be, Na, Mg, K, Ca, Cr, Mn, Fe, Co, Ni, Rb, Sr, Tc, Ru, Pd, In, Sn, Cs, Ba, Eu, Re, Os, Tl and Pb, though seldom with some of them. Smaller ones, of up to about 7 meV per atom, also turned up with some of the other elements, most often Mo and W.", "caveats": ["In our tests, without D4, r²SCAN made most magnetic metals' net moments too large, a few by over half. A weak moment can be several times too large, and even a large one may not be real."]}, "notes": ["In our tests, without D4, r²SCAN made most magnetic metals' net moments too large, a few by over half. A weak moment can be several times too large, and even a large one may not be real.", "The dispersion term of r²SCAN+D4 can change abruptly with an atom's number of neighbours. As we scaled measured crystals' cells, this put steps of up to 36 meV per atom in the energies of some with Mn. We didn't check this crystal or its elements' references for such a step. One could make its cell and energy wrong."], "values": {"volume_Å3_per_atom": 14.91, "density_g_per_cm3": 11.87, "formation_energy_eV_per_atom": -0.662, "band_gap_eV": 0.0, "magnetic_order": "ferromagnetic", "net_spin_moment_μB_per_formula_unit": 4.05, "largest_atomic_spin_moment_μB": 4.01}, "structure": {"cell": {"a": 4.314, "c": 5.548}, "sites": [["Mn", "2a", 0, 0, 0], ["Pt", "2c", "1/3", "2/3", 0.25], ["Ga", "2d", "1/3", "2/3", 0.75]], "relaxed_in": "r²SCAN+D4", "starting_structure": "a measured one from the Crystallography Open Database", "before_relaxation": {"space_group": "P6_3/mmc", "cell": {"a": 4.328, "c": 5.576}, "sites": [["Mn", "2a", 0, 0, 0], ["Pt", "2c", "1/3", "2/3", 0.25], ["Ga", "2d", "1/3", "2/3", 0.75]]}}, "measured": ["Measured at an unlisted temperature: a = 4.328 Å and c = 5.576 Å (Journal of the Less-Common Metals 99, 125, 1984; COD 1523336). The relaxed volume is 1.1% smaller."], "notes_on_the_results": {"notes": ["Relaxed MnPtGa: space group P6_3/mmc, 6 atoms in the primitive cell, 14.91 Å³ per atom, 11.87 g/cm³", "Neighbours: Mn has 2 Mn at 2.77 Å, 6 Pt at 2.85 Å and 6 Ga at 2.85 Å. Pt has 5 Ga (3 at 2.49 and 2 at 2.77 Å) and 6 Mn at 2.85 Å. Ga has 5 Pt (3 at 2.49 and 2 at 2.77 Å) and 6 Mn at 2.85 Å. The shortest Pt–Pt distance is 3.73 Å and Ga–Ga 3.73 Å.", "Formation energy: −0.662 eV per atom, from antiferromagnetic δ-Mn (space group Im-3m, not its usual form), fcc Pt (space group Fm-3m) and α-Ga (space group Cmce).", "Magnetism: ferromagnetic, with a net moment of 4.05 μB per formula unit (μ₀M = 1.056 T). The moments within atomic spheres, whose radii are about 0.4 of each atom's shortest bond and so grow with it, are Mn 4.01, Pt 0.13, Ga −0.06 μB.", "This is the lowest state found from seven collinear starts. On the structure relaxed from parallel spins, rougher runs with fewer k-points give the states these energies in meV per Mn, by the share of Mn–Mn pairs that are opposed: parallel, 0; none at 2.78 Å and 1/3 at 4.31 Å, +18.3; half at 2.78 Å and none at 4.31 Å, +37; all at 2.78 Å and none at 4.31 Å, +45. With each relaxed and with the full k-points, the best other state lies 9.8 meV per Mn higher. The best other state turns over less often than the simplest orders do, as with two layers up and two down, or unevenly, as with one spin in four. The lowest of those simplest orders lies at +41 meV per Mn with the full k-points. The list leaves out further states, from +61 up.", "Band gap (r²SCAN+D4): none, so it is a metal. The density of states at the Fermi level, averaged over about 0.1 eV, is 0.30 per eV per atom. Its spin polarisation is 2%, in favour of the majority spin."]}, "run_times": {"this_calculation": ["r²SCAN+D4 single point, 9 runs (spin-polarised): from 5 s (6 atoms, 108 k-points) to 27 s (12 atoms, 224 k-points, light settings) on 4 vCPUs (AMD EPYC), summing to 1.9 min.", "r²SCAN+D4 single point, 4 runs (spin-polarised): from 9 s (24 atoms, 112 k-points, light settings) to 29 s (24 atoms, 324 k-points) on 16 vCPUs, summing to 59 s.", "r²SCAN+D4 relaxation, 5 runs (spin-polarised, 5 steps): from 6 s (6 atoms, 567 k-points) to 37 s (24 atoms, 324 k-points) on 16 vCPUs (AMD EPYC), summing to 83 s.", "r²SCAN+D4 single point with band energies (6 atoms, 1,296 k-points, bands at 201 k-points, spin-polarised): 7 s on 16 vCPUs (AMD EPYC).", "Together these used 47 vCPU-minutes."]}}